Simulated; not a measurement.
{"material": "amorphous Ti₀.₇Al₀.₃O₁.₈₅ on 4H-SiC", "family": "amorphous insulators on GaN and silicon carbide", "design": {"channel": "4H-SiC", "host": "Ti", "guest": "Al", "share": 0.3, "nitrogen": 0}, "what": "one cell of amorphous Ti₀.₇Al₀.₃O₁.₈₅", "formula": "Al12Ti28O74", "method": "Quenched from the melt with the learned potential PET-MAD, which also gave the vibrations, and relaxed with its cell in r²SCAN (our DFT code). The gap with vibrations is from one snapshot, so its difference from the gap at rest is noisy. A gap is at Γ. It passes over one filled level for every 20 anions, and up to as many empty ones that are spread over fewer than ten atoms. The number of empty levels that are passed over is 1 in r²SCAN, 1 in HSE06, and in dielectric-dependent PBE0 1 at rest and 3 in the snapshot. So those four gaps may not all end on the same level. With 1 empty level passed over in each, and the same filled ones, the gaps would be 3.57, 4.79, 5.79 and 5.24 eV. Our DFT code is version 0.2.0, and VASP is version 6.6.1, in our patched build r10. PET-MAD gives forces in two ways, as the gradient of its energy and by a quicker direct prediction, which needn't agree with it. This cell was quenched with the gradient, and the glasses in the method's own check against measurements with the direct forces. The optical permittivity is from r²SCAN in VASP.", "check_against_measurements": {"summary": "Barriers for holes were compared with 18 photoemission values from three groups, mostly of simple oxides on GaN. A change of insulator within one group's values was 0.63 eV off, against 1.03 eV for predicting no change, but among the metal oxides alone it was hardly better than predicting no change. Barriers for electrons failed the same check (1.6 eV off, no better than no change), and oxynitrides, the interface's own dipole and the other properties are unchecked.", "properties": {"barrier for holes": {"bar": "missed, with an error in a change of 0.63 eV, where 0.5 was allowed and predicting no change gives 1.03", "least_change_taken_as_resolved": "0.65 eV"}}, "failed": {"barrier for electrons": "an error in a change of 1.63 eV, against a bar of 0.50 and 1.60 for predicting no change"}}, "known_limit": "Against 12 measured cases on GaN and SiC, ten of this method's conduction edges were within about 0.8 eV, as often high as low. MgO's was about 3 eV too low, and that of an oxide of Al and Ti 1.5 eV too high. So a change in the barrier for electrons between insulators was no better than predicting none.", "caveats": ["By our own rule, a cell is partly crystallised if its cations' strongest Bragg peak is over half a perfect crystal's. Glassy ones have 0.15 to 0.4 of it, and some lie between.", "The hybrid's gaps of these glasses can miss those of real films by about 2 eV either way. Silica's is 9.9 eV against a measured 8.9 (Afanas'ev and Stesmans, 2000), and MgO's barriers on GaN are 2.3 eV for holes and 0.1 for electrons, against a measured 1.2 and 2.8 (Supardan and colleagues, 2019)."], "quench_ps": 15.0, "partly_crystallised": false, "density_g_cm3": 2.941, "optical_permittivity_zz": 3.668, "gap_ev": {"r2scan": 3.573, "hse06": 4.793, "dielectric_dependent_pbe0": 5.787, "dielectric_dependent_pbe0_with_vibrations": 5.49}, "cations": {"Al": {"anions_around": 4.333, "median_bond_angstrom": 1.791}, "Ti": {"anions_around": 4.893, "median_bond_angstrom": 1.87}}, "largest_force_left_ev_angstrom": 0.051, "structure_from_learned_potential": {"lattice_angstrom": [[11.732, 0.0, 0.0], [0.0, 11.732, 0.0], [0.0, 0.0, 11.732]], "sites_fractional": [["O", 0.0483, 0.7075, 0.7781], ["O", 0.6228, 0.6426, 0.6837], ["O", 0.9946, 0.8919, 0.6647], ["Ti", 0.8928, 0.7681, 0.1964], ["Al", 0.1402, 0.2164, 0.6573], ["O", 0.1839, 0.882, 0.5163], ["O", 0.7588, 0.3947, 0.0422], ["Ti", 0.371, 0.4523, 0.2734], ["Ti", 0.607, 0.8157, 0.3349], ["O", 0.9917, 0.2333, 0.6168], ["Al", 0.1169, 0.0118, 0.4775], ["O", 0.3217, 0.7518, 0.0848], ["O", 0.748, 0.8357, 0.7545], ["Al", 0.7062, 0.6262, 0.8101], ["Ti", 0.3595, 0.0895, 0.5491], ["Al", 0.3606, 0.3583, 0.5565], ["Ti", 0.8863, 0.1271, 0.5692], ["O", 0.4566, 0.7777, 0.362], ["Ti", 0.1748, 0.6283, 0.0577], ["O", 0.9109, 0.388, 0.8815], ["O", 0.6606, 0.2358, 0.897], ["O", 0.4311, 0.4139, 0.9064], ["Ti", 0.7444, 0.3631, 0.8927], ["Ti", 0.5293, 0.0947, 0.2467], ["O", 0.0307, 0.5785, 0.985], ["O", 0.624, 0.3803, 0.5007], ["O", 0.8572, 0.6341, 0.8196], ["Al", 0.8752, 0.9167, 0.751], ["O", 0.6645, 0.8276, 0.4792], ["Ti", 0.1165, 0.805, 0.6465], ["O", 0.5801, 0.1873, 0.3579], ["O", 0.7644, 0.4167, 0.2947], ["O", 0.6451, 0.7063, 0.9226], ["O", 0.4294, 0.2293, 0.5242], ["O", 0.3862, 0.0356, 0.6856], ["Ti", 0.6414, 0.4652, 0.3739], ["Ti", 0.6334, 0.8623, 0.8558], ["O", 0.052, 0.0891, 0.9674], ["O", 0.1326, 0.3534, 0.9944], ["O", 0.658, 0.0253, 0.862], ["O", 0.3514, 0.5942, 0.2441], ["O", 0.3731, 0.7567, 0.5699], ["O", 0.6059, 0.1613, 0.651], ["Ti", 0.3878, 0.7629, 0.7183], ["O", 0.5918, 0.1151, 0.1115], ["O", 0.7462, 0.7942, 0.234], ["O", 0.2085, 0.3373, 0.5818], ["O", 0.649, 0.613, 0.4199], ["O", 0.0065, 0.7749, 0.3406], ["O", 0.4995, 0.8484, 0.7831], ["Ti", 0.1135, 0.3494, 0.1842], ["Ti", 0.9689, 0.7125, 0.9103], ["O", 0.2482, 0.8469, 0.7454], ["O", 0.9647, 0.3922, 0.1307], ["Ti", 0.246, 0.8629, 0.0109], ["O", 0.8373, 0.662, 0.5785], ["O", 0.1824, 0.1087, 0.7685], ["O", 0.3071, 0.3663, 0.1534], ["O", 0.0909, 0.5292, 0.4166], ["Al", 0.2833, 0.996, 0.7834], ["Ti", 0.2237, 0.0833, 0.2113], ["O", 0.9319, 0.8876, 0.8915], ["Al", 0.0036, 0.4301, 0.987], ["O", 0.9148, 0.6017, 0.2344], ["O", 0.8307, 0.0546, 0.7049], ["O", 0.1443, 0.1952, 0.1501], ["O", 0.1381, 0.5177, 0.1864], ["O", 0.2639, 0.5324, 0.9867], ["O", 0.976, 0.908, 0.1623], ["O", 0.972, 0.0388, 0.485], ["O", 0.076, 0.6753, 0.579], ["O", 0.3182, 0.4268, 0.4246], ["Ti", 0.4847, 0.4949, 0.787], ["Ti", 0.3066, 0.377, 0.9941], ["Ti", 0.9582, 0.6152, 0.667], ["Ti", 0.7013, 0.1522, 0.766], ["O", 0.1286, 0.7688, 0.9689], ["O", 0.8235, 0.0609, 0.0332], ["Al", 0.3878, 0.7379, 0.2272], ["Ti", 0.8121, 0.4767, 0.1636], ["O", 0.3143, 0.9666, 0.9251], ["Al", 0.3354, 0.8387, 0.447], ["O", 0.8033, 0.2783, 0.7445], ["Al", 0.1653, 0.4053, 0.45], ["O", 0.2623, 0.8093, 0.3109], ["O", 0.2925, 0.2276, 0.939], ["O", 0.6536, 0.4824, 0.8315], ["Al", 0.6757, 0.0426, 0.0144], ["Ti", 0.9501, 0.9857, 0.0192], ["O", 0.1423, 0.0146, 0.3294], ["Ti", 0.1459, 0.2007, 0.906], ["O", 0.196, 0.9498, 0.1312], ["O", 0.7115, 0.5907, 0.1299], ["O", 0.4346, 0.4258, 0.6635], ["O", 0.0902, 0.2922, 0.787], ["O", 0.1206, 0.3233, 0.3328], ["O", 0.4, 0.6248, 0.7873], ["O", 0.5371, 0.7434, 0.1718], ["Ti", 0.6911, 0.6915, 0.5517], ["O", 0.1134, 0.7223, 0.1788], ["O", 0.1984, 0.1185, 0.5464], ["O", 0.5209, 0.4347, 0.2827], ["Ti", 0.0572, 0.6136, 0.2961], ["Ti", 0.6641, 0.7345, 0.0872], ["Al", 0.9481, 0.3356, 0.7377], ["O", 0.6542, 0.8906, 0.0218], ["O", 0.868, 0.7413, 0.0488], ["O", 0.371, 0.1092, 0.2316], ["Ti", 0.1158, 0.8581, 0.2651], ["O", 0.9663, 0.4665, 0.6663], ["O", 0.3848, 0.9826, 0.4487], ["O", 0.7683, 0.185, 0.4934], ["O", 0.5849, 0.9575, 0.2901], ["Ti", 0.6168, 0.2263, 0.503]]}, "structure_after_r2scan": {"lattice_angstrom": [[11.572, 0.073, -0.095], [0.073, 11.901, 0.202], [-0.095, 0.202, 11.68]], "sites_fractional": [["O", 0.051, 0.7092, 0.7778], ["O", 0.6254, 0.6516, 0.681], ["O", 0.9933, 0.8924, 0.6585], ["Ti", 0.8925, 0.7623, 0.1946], ["Al", 0.1429, 0.214, 0.6597], ["O", 0.1806, 0.8836, 0.511], ["O", 0.7551, 0.3922, 0.0433], ["Ti", 0.3644, 0.457, 0.2756], ["Ti", 0.6071, 0.8139, 0.3307], ["O", 0.9939, 0.2404, 0.6145], ["Al", 0.1143, 0.0153, 0.4747], ["O", 0.3215, 0.7502, 0.0862], ["O", 0.7487, 0.8452, 0.7529], ["Al", 0.7051, 0.6282, 0.8105], ["Ti", 0.3607, 0.0906, 0.5458], ["Al", 0.367, 0.3568, 0.56], ["Ti", 0.887, 0.1378, 0.5682], ["O", 0.4575, 0.7763, 0.3659], ["Ti", 0.1791, 0.6275, 0.0666], ["O", 0.9114, 0.3906, 0.8815], ["O", 0.6589, 0.2393, 0.8922], ["O", 0.4308, 0.4084, 0.9135], ["Ti", 0.7447, 0.3631, 0.8936], ["Ti", 0.5278, 0.0933, 0.2409], ["O", 0.0331, 0.5794, 0.9881], ["O", 0.6135, 0.3828, 0.4929], ["O", 0.8578, 0.6361, 0.8189], ["Al", 0.8779, 0.9218, 0.7477], ["O", 0.6692, 0.8266, 0.4742], ["Ti", 0.1175, 0.806, 0.6443], ["O", 0.5766, 0.1846, 0.3522], ["O", 0.7643, 0.416, 0.2974], ["O", 0.6452, 0.7091, 0.9201], ["O", 0.4304, 0.2297, 0.5213], ["O", 0.3886, 0.039, 0.6853], ["Ti", 0.639, 0.4708, 0.3683], ["Ti", 0.6341, 0.8663, 0.8523], ["O", 0.0557, 0.0848, 0.9697], ["O", 0.134, 0.3545, 0.9942], ["O", 0.6542, 0.0279, 0.8592], ["O", 0.3405, 0.599, 0.2487], ["O", 0.3686, 0.7557, 0.5717], ["O", 0.6102, 0.1657, 0.6461], ["Ti", 0.3885, 0.7595, 0.7203], ["O", 0.5907, 0.1132, 0.1051], ["O", 0.7447, 0.7896, 0.2297], ["O", 0.215, 0.3321, 0.5871], ["O", 0.6492, 0.615, 0.415], ["O", 0.0028, 0.7674, 0.3417], ["O", 0.4971, 0.8494, 0.7796], ["Ti", 0.1157, 0.347, 0.1895], ["Ti", 0.9705, 0.7127, 0.9104], ["O", 0.2499, 0.8493, 0.7454], ["O", 0.9647, 0.3947, 0.1309], ["Ti", 0.2439, 0.8617, 0.0113], ["O", 0.842, 0.6626, 0.574], ["O", 0.1867, 0.1087, 0.7728], ["O", 0.3022, 0.3624, 0.1627], ["O", 0.0868, 0.5226, 0.4245], ["Al", 0.2877, 0.994, 0.7833], ["Ti", 0.2179, 0.0776, 0.205], ["O", 0.9364, 0.8893, 0.8886], ["Al", 0.0048, 0.4337, 0.9871], ["O", 0.9131, 0.5979, 0.2346], ["O", 0.8356, 0.0614, 0.7054], ["O", 0.1375, 0.1958, 0.152], ["O", 0.1381, 0.5139, 0.1936], ["O", 0.2674, 0.5309, 0.998], ["O", 0.9735, 0.9019, 0.1629], ["O", 0.9689, 0.0485, 0.4847], ["O", 0.082, 0.6771, 0.5794], ["O", 0.3192, 0.4284, 0.4285], ["Ti", 0.4833, 0.4896, 0.7938], ["Ti", 0.3048, 0.3741, 0.0016], ["Ti", 0.9633, 0.6172, 0.6682], ["Ti", 0.7039, 0.1564, 0.7656], ["O", 0.126, 0.7673, 0.9723], ["O", 0.8236, 0.0565, 0.027], ["Al", 0.3871, 0.7379, 0.2316], ["Ti", 0.8121, 0.4733, 0.1633], ["O", 0.3182, 0.9631, 0.9269], ["Al", 0.3355, 0.8417, 0.4472], ["O", 0.8063, 0.2805, 0.7434], ["Al", 0.1658, 0.4008, 0.455], ["O", 0.2639, 0.8133, 0.3102], ["O", 0.2944, 0.2249, 0.9518], ["O", 0.6526, 0.4863, 0.8327], ["Al", 0.6735, 0.0377, 0.0121], ["Ti", 0.952, 0.981, 0.0168], ["O", 0.1361, 0.0121, 0.3253], ["Ti", 0.1486, 0.1982, 0.9099], ["O", 0.1897, 0.9455, 0.1287], ["O", 0.7115, 0.5889, 0.127], ["O", 0.439, 0.4224, 0.6683], ["O", 0.0918, 0.2895, 0.7886], ["O", 0.1235, 0.3197, 0.339], ["O", 0.4021, 0.6212, 0.7918], ["O", 0.5355, 0.7407, 0.174], ["Ti", 0.6931, 0.6903, 0.5464], ["O", 0.1151, 0.7181, 0.1863], ["O", 0.1967, 0.1166, 0.5466], ["O", 0.5168, 0.4443, 0.274], ["Ti", 0.0563, 0.6082, 0.3005], ["Ti", 0.6619, 0.7328, 0.0848], ["Al", 0.9502, 0.3389, 0.7378], ["O", 0.6523, 0.8885, 0.0195], ["O", 0.867, 0.7411, 0.0452], ["O", 0.3669, 0.1032, 0.2255], ["Ti", 0.1115, 0.8547, 0.2693], ["O", 0.9726, 0.4704, 0.669], ["O", 0.3844, 0.9828, 0.4495], ["O", 0.7711, 0.2002, 0.4852], ["O", 0.5817, 0.9555, 0.2842], ["Ti", 0.6157, 0.2296, 0.4951]]}, "run_times": ["r²SCAN and HSE06 on the channel's crystal in our DFT code (8 atoms): 8 s on 16 vCPUs (Intel Xeon).", "melt and quench of the insulator on the channel with PET-MAD, 10 runs (277 atoms): 610 to 2,053 s each on 16 vCPUs (AMD EPYC, Intel Xeon).", "r²SCAN relaxation of the stack in our DFT code, 10 runs (373 atoms): 211 to 459 s each on 16 vCPUs (AMD EPYC, Intel Xeon).", "melt, quench and vibrations of the glass with PET-MAD, on its energy's gradient, 6 runs (114 atoms): 4,438 to 4,756 s each on 4 vCPUs (AMD EPYC).", "r²SCAN relaxation of the glass in our DFT code, 6 runs (114 atoms): 216 to 550 s each on 16 vCPUs (AMD EPYC, Intel Xeon).", "levels of the glass in our DFT code, once with HSE06 and twice with dielectric-dependent PBE0, 6 runs (114 atoms): 362 to 529 s each on 16 vCPUs (AMD EPYC, Intel Xeon)."]}